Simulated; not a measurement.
{"formula": "Yb2MgReO6", "space_group": "P2_1/c", "property": "relaxed structure and formation energy", "method": {"name": "r²SCAN", "program": "our DFT code", "known_error": "On oxides and halides in our tests, it missed measured formation enthalpies by 0.07 eV per atom and volumes by 1% on average. Its competing phases and elements may have used any of our builds. Put on one zero, their energies agreed within 0.13 meV per atom in nine of ten, but about one magnetic run in fifty ended in another state."}, "notes": ["The values with spin–orbit coupling rest on a further run, with no atom moved and the spins started along c. All the others leave it out. In our tests on six compounds, our DFT code and VASP differed by 0.01 eV per atom on average in the coupling's effect on the formation energy.", "The hull is built from a list of measured and predicted phases of these elements, in the same method. Most of those were relaxed by a learned potential and then loosely by DFT, which in a few left the potential's cell as it was.", "In our tests the cohesive energies of 22 transition metals missed by 0.4 eV per atom on average, and a compound carries its elements' errors in proportion.", "The states at the Fermi level are averaged over about 0.1 eV.", "A label such as O1 counts that element's sites, in the structure's order.", "The formation energy is relative to fcc Yb, hcp Mg, hcp Re and O₂ molecules.", "r²SCAN binds trivalent Yb too weakly, by about 0.6 eV for each Yb atom beyond its usual error, and divalent YbCl₂ by 0.4, in our tests against measurement. It also puts Yb's filled 4f levels too high, which narrows the gap of a compound of divalent Yb or closes it.", "The magnetic orders were compared without spin–orbit coupling, which is strong on Re, and can change which is lowest.", "r²SCAN can give a metal moments that are too large, or that the real one lacks, and can choose the wrong order."], "caution": "Some of these results are doubtful; see the notes after them.", "values": {"formation_energy_eV_per_atom": -2.836, "energy_above_hull_meV_per_atom": 29, "cohesive_energy_eV_per_atom": 5.87, "band_gap_eV": 0.0, "states_at_fermi_level_per_eV_per_atom": 0.61, "unenhanced_sommerfeld_coefficient_mJ_per_K2_per_mol_of_atoms": 1.43, "density_g_per_cm3": 9.5, "volume_Å3_per_atom": 11.41, "magnetic_order": "ferrimagnetic", "kind_of_order_is_decided_in_this_method": true, "net_moment_μB_per_formula_unit": 1.0, "formation_energy_with_spin_orbit_eV_per_atom": -2.847, "band_gap_with_spin_orbit_eV": 0.0, "states_at_fermi_level_with_spin_orbit_per_eV_per_atom": 0.68, "dimensions_of_bonding": 3, "is_polar": false, "nearest_neighbours_Å": {"Re–O": 1.98, "Mg–O": 2.06, "Yb–O": 2.25}, "neighbours": {"Yb": "8 O at 2.25 to 2.74 Å [1 more O at 3.20 Å]", "Mg": "6 O (2 at 2.06 and 4 at 2.07 Å) [MgO₆ octahedron]", "Re": "6 O (2 at 1.98 and 4 at 1.99 Å) [ReO₆ octahedron]", "O1": "1 Re at 1.98 Å, 1 Mg at 2.07 Å and 3 Yb (1 at 2.28, 1 at 2.47 and 1 at 2.74 Å)", "O2": "1 Re at 1.99 Å, 1 Mg at 2.07 Å and 3 Yb (1 at 2.27, 1 at 2.50 and 1 at 2.71 Å)", "O3": "1 Re at 1.99 Å, 1 Mg at 2.06 Å and 2 Yb at 2.25 and 2.31 Å"}, "shortest_distances_of_other_pairs_Å": {"Yb–Re": 3.08, "Yb–Mg": 3.1, "Yb–Yb": 3.71, "Mg–Re": 3.83}, "lowest_mixture_of_other_formulas": [{"formula": "Yb5Re2O12", "space_group": "C2/m", "share_of_atoms": 0.76, "formation_energy_eV_per_atom": -2.924, "structure_is_by_analogy": true}, {"formula": "MgO", "space_group": "Fm-3m", "share_of_atoms": 0.2, "formation_energy_eV_per_atom": -2.973, "structure_is_from": "the Materials Project"}, {"formula": "ReO2", "space_group": "Pbcn", "share_of_atoms": 0.03, "formation_energy_eV_per_atom": -1.644, "structure_is_from": "the Materials Project"}, {"formula": "Re", "share_of_atoms": 0.01}], "energy_above_that_mixture_meV_per_atom": 29}, "structure": {"cell": {"a": 5.305, "b": 5.614, "c": 9.321, "beta": 124.76}, "sites": [["Yb", "4e", 0.2303, 0.0679, 0.7519], ["Mg", "2a", 0, 0, 0], ["Re", "2d", 0.5, 0, 0.5], ["O", "4e", 0.14, 0.193, 0.4413], ["O", "4e", 0.2545, 0.702, 0.4402], ["O", "4e", 0.3696, 0.0412, 0.2551]], "relaxed_in": "r²SCAN", "before_relaxation": {"source": "a guess, made by putting other elements into another crystal's structure, and relaxing or resizing it with learned potentials", "space_group": "P2_1/c", "cell": {"a": 5.347, "b": 5.557, "c": 9.305, "beta": 124.75}, "sites": [["Yb", "4e", 0.2268, 0.0652, 0.7472], ["Mg", "2a", 0, 0, 0], ["Re", "2d", 0.5, 0, 0.5], ["O", "4e", 0.1361, 0.1945, 0.4423], ["O", "4e", 0.253, 0.7016, 0.4392], ["O", "4e", 0.3707, 0.0396, 0.2552]]}}, "notes_on_the_results": {"notes": ["DFT reaches this structure both by itself and after a learned potential has taken the relaxation's first steps. No distortion of lower symmetry was looked for, except any that an order of spins or orbitals brings, so the crystal may be unstable against one.", "Through its 8 O, Yb shares faces with 1 Mg and 1 Re, edges with 4 Yb, 2 Mg and 2 Re, and corners with 6 Yb, 1 Mg and 1 Re. Through its 6 O, Mg shares faces with 2 Yb, edges with 4 Yb, and corners with 2 Yb and 6 Re. Through its 6 O, Re shares faces with 2 Yb, edges with 4 Yb, and corners with 2 Yb and 6 Mg.", "Learned potentials relaxed some other structures of this formula and put them higher, and DFT didn't calculate them. The nearest is in space group I4/m, and is estimated to lie about 100 meV per atom higher.", "The relaxed crystal is itself among the listed phases, one built by analogy with a form of Ca₂MgReO₆.", "With an open 4f shell on Yb, the crystal may really have a gap: in our tests r²SCAN left none in NaYbS₂, to which HSE06 gave 2.2 eV."]}, "run_times": {"relaxation_and_ground_state": ["The learned potential PET-MAD, first guess at the structure, which DFT may not use (20 atoms): 17 s on 4 vCPUs (Intel Xeon).", "Our DFT code, r²SCAN single point, 3 runs (20 atoms): from 19 s (90 k-points, light settings) to 33 s (36 k-points, spin-polarised) on 4 vCPUs (Intel Xeon), summing to 83 s.", "Our DFT code, r²SCAN single point, 26 runs (spin-polarised): from 5 s (20 atoms, 90 k-points, light settings) to 3.5 min (20 atoms, 420 k-points) on 16 vCPUs, summing to 15 min.", "Our DFT code, r²SCAN relaxation, 7 runs (spin-polarised): from 21 s (20 atoms, 72 k-points, 5 steps) to 3.3 min (20 atoms, 168 k-points, 8 steps) on 16 vCPUs, summing to 9.9 min.", "Our DFT code, r²SCAN single point with band energies, 3 runs (20 atoms, 420 k-points, spin-polarised): from 63 s (bands at 31 k-points) to 1.7 min (bands at 20 k-points) on 16 vCPUs (Intel Xeon), summing to 4.2 min.", "Our DFT code, r²SCAN single point with density of states (20 atoms, 96 k-points, 768-point k-mesh for the density of states, spin-polarised): 49 s on 16 vCPUs (Intel Xeon).", "Our DFT code, r²SCAN+SOC single point with density of states (20 atoms, 96 k-points, 768-point k-mesh for the density of states): 89 s on 16 vCPUs (AMD EPYC).", "Together these used 8.4 vCPU-hours."]}}